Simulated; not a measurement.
{"formula": "RbNpTiO5", "space_group": "C2/c", "property": "electric field gradients and quadrupole couplings", "method": {"name": "r²SCAN+U (U = 1 eV on Np and 1.4 eV on Ti)", "program": "dft", "known_error": "In our tests on 74 crystals, none a known magnet or with a U, 83 quadrupole couplings lay typically 10% from the measured ones, but small ones can be far off, and in four salts with nearly degenerate d orbitals Fe's Mössbauer splittings were mostly 1.6 to 3 times too large."}, "notes": ["The gradients are for atoms at rest. Vzz is the tensor's principal value of largest size. A coupling is the size of eQVzz/h, for the isotope's tabulated quadrupole moment Q (Stone, IAEA, INDC(NDS)-0833, 2021). A site's number counts its element's sites in the structure's order.", "Spin–orbit coupling is left out, which can move the gradients at and beside Np. In our tests it moved some heavy elements' by next to nothing, and Bi's in Bi₂Se₃ by over half.", "The gradients are those of the magnetic state, whose order, uneven filling of the orbitals or slight distortion can give a site a gradient or an asymmetry that the structure's symmetry forbids. Where it makes a site's atoms differ, the largest is given. An NQR line leaves out the hyperfine field of that order, which would split it.", "The remaining notes are on the crystal's structure and ground state.", "The ground state's moments on neptunium are the spins alone, without the orbital moments that spin–orbit coupling brings. The real moments on neptunium, and their order, may be quite different, or they may vanish.", "r²SCAN+U can choose the wrong magnetic order, or give one to a crystal that really has none."], "caution": "Some of these results are doubtful; see the notes after them.", "structure": {"cell": {"a": 7.59, "b": 9.923, "c": 7.994, "beta": 115.62}, "sites": [["Rb", "4e", 0, 0.3357, 0.25], ["Np", "4a", 0, 0, 0], ["Ti", "4e", 0, 0.6933, 0.25], ["O", "4e", 0, 0.0588, 0.25], ["O", "8f", 0.0846, 0.1967, 0.6095], ["O", "8f", 0.1951, 0.4165, 0.895]], "relaxed_in": "r²SCAN+U (U = 1 eV on Np and 1.4 eV on Ti)", "starting_structure": "a calculated one from the Alexandria database"}, "values": {"sites": {"Rb": {"Vzz_1e21_V_per_m2": 6.15, "asymmetry": 0.55, "isotope": "87Rb", "quadrupole_coupling_size_MHz": 19.8, "highest_NQR_line_MHz": 10.4}, "Np": {"Vzz_1e21_V_per_m2": null}, "Ti": {"Vzz_1e21_V_per_m2": 1.8, "asymmetry": 0.52, "Vzz_axis": "at 81° to its shortest bond (to O)", "isotope": "49Ti", "quadrupole_coupling_size_MHz": 10.7, "highest_NQR_line_MHz": 2.24}, "O1": {"Vzz_1e21_V_per_m2": 3.1, "asymmetry": 0.04, "isotope": "17O", "quadrupole_coupling_size_MHz": 1.92, "highest_NQR_line_MHz": 0.575}, "O2": {"Vzz_1e21_V_per_m2": 2.41, "asymmetry": 0.44, "isotope": "17O", "quadrupole_coupling_size_MHz": 1.49, "highest_NQR_line_MHz": 0.433}, "O3": {"Vzz_1e21_V_per_m2": 1.82, "asymmetry": 0.83, "isotope": "17O", "quadrupole_coupling_size_MHz": 1.13, "highest_NQR_line_MHz": 0.306}}}, "ground_state": {"method": "r²SCAN+U", "program": "dft", "energy_above_hull_meV_per_atom": 85, "magnetic_order": "ferromagnetic", "kind_of_order_is_decided_in_this_method": false}, "notes_on_the_results": {"notes": ["In 10²¹ V/m², Vzz comes out as +24.5 (asymmetry 0.87) at Np. That isn't given as a value, since the f shell may be partly filled, and this calculation can't be relied on for which of its orbitals are filled.", "Where the asymmetry is near 1, Vzz's sign and axis say little.", "The remaining notes are on the crystal's structure and ground state.", "The magnetic order is undecided, since the lowest states are too close to rank with confidence.", "The electrons with a U may settle in several states, and this is the lowest that a search found in this cell."]}, "run_times": {"this_property": ["r²SCAN+U single point with electric field gradients (16 atoms, 160 k-points, spin-polarised): 41 s on 16 vCPUs (Intel Xeon)."]}}